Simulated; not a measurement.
{"formula": "FeAl2O4", "space_group": "Imma", "property": "effective masses", "method": {"name": "r²SCAN+U without spin–orbit coupling or phonons, as the bare bands' conductivity masses, averaged over each edge's carriers at 300 K", "program": "The DFT code and BoltzTraP2 26.3.1"}, "notes": ["A carrier's mass is the harmonic mean over directions.", "The distance to the next band is the least at one k-point, among the states within 0.1 eV of the edge.", "The moments are held in their order, which a real crystal may have lost at 300 K. Another order, even of nearly the same energy, can halve or double a heavy mass.", "Values are capped at 50 mₑ. A heavier mass is only rough, and the interpolation's noise can make it far too light.", "These masses can depend strongly on the U, and with the same U two codes differed by a quarter in one of our tests. Real carriers in such a crystal may hop as small polarons, which are left out.", "The remaining notes are on the crystal's structure and ground state.", "In our tests on oxides, the gap in r²SCAN with a U missed measured ones by 0.5 eV on average, and was about as often too wide as too narrow.", "r²SCAN+U can choose the wrong magnetic order, or give one to a crystal that really has none."], "caution": "Some of these results are doubtful; see the notes after them.", "values": {"electron_mass_mₑ": 0.41, "electron_masses_by_direction_mₑ": {"along c": 0.39, "along b": 0.41, "along a": 0.42}, "electron_density_of_states_mass_mₑ": 0.4, "effective_density_of_conduction_states_at_300_K_per_cm3": 6.3e+18, "distance_to_the_next_conduction_band_of_its_spin_eV": 0.64, "hole_mass_mₑ": 16, "hole_masses_by_direction_mₑ": {"along c": 8.0, "along b": 21, "along a": "over 50"}, "hole_density_of_states_mass_mₑ": 15, "effective_density_of_valence_states_at_300_K_per_cm3": 1.5e+21, "distance_to_the_next_valence_band_of_its_spin_eV": 0.0}, "structure": {"cell": {"a": 5.63, "b": 5.813, "c": 8.232}, "sites": [["Fe", "4c", 0.25, 0.25, 0.25], ["Al", "4a", 0, 0, 0], ["Al", "4e", 0, 0.25, 0.6355], ["O", "8h", 0, 0.0087, 0.7691], ["O", "8i", 0.2354, 0.25, 0.9924]], "relaxed_in": "r²SCAN+U (U = 2.5 eV on Fe)", "starting_structure": "a calculated one from the Alexandria database"}, "ground_state": {"method": "r²SCAN+U", "program": "dft", "energy_above_hull_meV_per_atom": 73, "magnetic_order": "antiferromagnetic"}, "notes_on_the_results": {"notes": ["Holes: 7.99 mₑ along c, 21.3 along b and 84 along a, with a harmonic mean of 16.3. Their density-of-states mass, with all bands and valleys, is 15.3 mₑ. At the edge's own wavevector, the next band of its spin lies 0.17 eV lower. Among the states within 0.1 eV of the edge, that vertical distance falls to zero.", "The magnetic cell is twice as large as the crystal's primitive cell. That folds the bands, so the next band can be the same one, brought from another wavevector.", "The remaining notes are on the crystal's structure and ground state.", "The crystal lies 73 meV per atom above another structure of this formula, one from the Materials Project in space group I4_1/amd.", "The lowest calculated mixture of competing phases rests on the fitted energy of Fe, with which that metal's compounds are usually off by 0.1 eV for each of its atoms, and seldom by over 0.3. Alloys and other metal-rich compounds of Fe are left out in r²SCAN+U, and one of them might lower the mixture."], "on_the_method": {"known_error": "We have no test on magnets or on bands as narrow as its holes', whose masses depend strongly on the functional and the U, and whose real carriers often hop as small polarons."}}, "run_times": {"this_property": ["r²SCAN+U single point with band energies, 7 runs (28 atoms, 150 k-points, spin-polarised): from 9 s (bands at 29 k-points) to 2.0 min (bands at 320 k-points) on 16 vCPUs, summing to 4.4 min.", "BoltzTraP2, band interpolation and Boltzmann transport (28 atoms, 6 bands, 362 irreducible k-points): 15 s on 4 vCPUs (Intel Xeon).", "Together these used 71 vCPU-minutes."]}}